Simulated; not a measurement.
{"formula": "MnCuAu4", "space_group": "P4/mmm", "property": "electric field gradients and quadrupole couplings", "method": {"name": "r²SCAN", "program": "dft", "known_error": "These runs use the DFT code's usual PAW data, as the ground state did."}, "notes": ["The gradients are for atoms at rest. Vzz is the tensor's principal value of largest size. A coupling is the size of eQVzz/h, for the isotope's tabulated quadrupole moment Q (Stone, IAEA, INDC(NDS)-0833, 2021). A site's number counts its element's sites in the structure's order.", "Spin–orbit coupling is left out, which can move the gradients at and beside Au. In our tests it moved some heavy elements' by next to nothing, and Bi's in Bi₂Se₃ by over half.", "The gradients are those of the magnetic state, whose order, uneven filling of the orbitals or slight distortion can give a site a gradient or an asymmetry that the structure's symmetry forbids. Where it makes a site's atoms differ, the largest is given. An NQR line leaves out the hyperfine field of that order, which would split it.", "The remaining notes are on the crystal's structure and ground state.", "r²SCAN can give a metal moments that are too large, or that the real one lacks, and can choose the wrong order."], "caution": "Some of these results are doubtful; see the notes after them.", "values": {"sites": {"Mn": {"Vzz_1e21_V_per_m2": 0.93, "asymmetry": 0.0, "isotope": "55Mn", "quadrupole_coupling_size_MHz": 7.4, "highest_NQR_line_MHz": 2.22}, "Cu": {"Vzz_1e21_V_per_m2": 0.19, "asymmetry": 0.0, "isotope": "63Cu", "quadrupole_coupling_size_MHz": 0.993, "highest_NQR_line_MHz": 0.497}, "Au1": {"Vzz_1e21_V_per_m2": -6.92, "asymmetry": 0.0, "Vzz_axis": "along c (towards a neighbouring Au)", "isotope": "197Au", "quadrupole_coupling_size_MHz": 91.6, "highest_NQR_line_MHz": 45.8}, "Au2": {"Vzz_1e21_V_per_m2": -8.99, "asymmetry": 0.0, "Vzz_axis": "along c (along its bonds to Au and Cu)", "isotope": "197Au", "quadrupole_coupling_size_MHz": 119, "highest_NQR_line_MHz": 59.4}}}, "structure": {"cell": {"a": 3.296, "c": 8.963}, "sites": [["Mn", "1a", 0, 0, 0], ["Cu", "1d", 0.5, 0.5, 0.5], ["Au", "2g", 0, 0, 0.3458], ["Au", "2h", 0.5, 0.5, 0.1622]], "relaxed_in": "r²SCAN", "starting_structure": "a calculated one from the Open Quantum Materials Database"}, "ground_state": {"method": "r²SCAN", "program": "dft", "energy_above_hull_meV_per_atom": 29, "magnetic_order": "antiferromagnetic"}, "notes_on_the_results": {"notes": ["By Löwdin's projections in the DFT code, Au1's d orbitals hold 9.78 electrons, and dxy + dx²−y² − (dxz + dyz)/2 − dz² is +0.02, with z along the axis of Vzz; Au2's d orbitals hold 9.73 electrons, and dxy + dx²−y² − (dxz + dyz)/2 − dz² is +0.01, with z along the axis of Vzz. These counts move charge from anions to cations, so they compare only between sites with like neighbours, and to about 0.03 electron. A positive imbalance makes Vzz more positive, but uneven p orbitals, which aren't counted, often outweigh it.", "The gradient at Au1 and Au2 is less sure than the known error says. Those of linear gold(I) were 11 to 38% too small, and those of square-planar gold(III) up to 1.9 mm/s off, most of all where the measured one is near zero.", "At Mn and Cu, a coarser mesh of k-points may change the gradient by up to a quarter, or by 0.04 × 10²¹ V/m² where it is small."]}, "run_times": {"this_property": ["r²SCAN single point with electric field gradients (12 atoms, 968 k-points, spin-polarised): 69 s on 16 vCPUs (Intel Xeon).", "r²SCAN single point with electric field gradients on a coarser k-mesh as a check (12 atoms, 484 k-points, spin-polarised): 99 s on 4 vCPUs (Intel Xeon).", "r²SCAN single point (12 atoms, 484 k-points, spin-polarised): 46 s on 16 vCPUs (AMD EPYC).", "Together these used 37 vCPU-minutes."]}}